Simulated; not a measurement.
{"series": "Responses to fields and strains: HfO2 with 1 X on cation sites and 1 anion vacancy, in a cell of 32 formula units, as a (001) film at +3% strain", "what_changes": "the element X", "about": "These values are gathered from the members' own records, and the series may have further members that aren't given here. A pair of members is compared in the methods that have both. The methods disagree on it if two put it in opposite orders, each by more than any stated margin, and it's otherwise too close to tell if one is within that margin. Signs are counted likewise. A percentage is null where the mean size is within the margin. Agreement between methods doesn't show that they're right.", "quantities": [{"quantity": "the polar phase's static permittivity normal to the film", "methods_and_checks": ["DFT, for one domain at 0 K, from structures that the learned potential PET-MAD proposed. Each functional has its own relaxations. Against measurements, the static permittivity of stress-free cells in r²SCAN+rVV10 had errors of −31 to +145% (8 values) in HfO2 and its alloys and −11 to +27% (6 values) in ZrO2 and its alloys."], "members": [{"member": "Sr", "r²SCAN+rVV10": 27.2, "PBEsol": 29.2, "LDA": 25.2}, {"member": "Mg", "r²SCAN+rVV10": 25.4, "PBEsol": 26.9, "LDA": 24.1}, {"member": "Ca", "r²SCAN+rVV10": 26.4, "PBEsol": 27.9, "LDA": 24.6}, {"member": "Ba", "r²SCAN+rVV10": 28.3, "PBEsol": 30.7, "LDA": 25.5}], "agreement": {"margin": 0.3, "all methods": {"on_each_member's_sign": {"agree": 4, "disagree": 0}, "on_each_pair's_order": {"agree": 5, "disagree": 0, "too_close_to_tell": 1}}, "PBEsol against r²SCAN+rVV10": {"on_each_member's_sign": {"agree": 4, "disagree": 0}, "on_each_pair's_order": {"agree": 6, "disagree": 0}, "mean_difference": 1.85, "mean_absolute_difference_as_percent_of_the_mean_size": 6.9, "mean_absolute_difference_in_changes_between_members_as_percent_of_their_mean_size": 33.7}, "LDA against r²SCAN+rVV10": {"on_each_member's_sign": {"agree": 4, "disagree": 0}, "on_each_pair's_order": {"agree": 5, "disagree": 0, "too_close_to_tell": 1}, "mean_difference": -1.97, "mean_absolute_difference_as_percent_of_the_mean_size": 7.4, "mean_absolute_difference_in_changes_between_members_as_percent_of_their_mean_size": 49.5}}}, {"quantity": "the polar phase's e33, in C/m²", "methods_and_checks": ["DFT, for one domain at 0 K, from structures that the learned potential PET-MAD proposed. Each functional has its own relaxations. Signs are for an axis along the polarisation, as counted from the fluorite structure. This quantity wasn't checked against measurements in HfO2 or ZrO2."], "members": [{"member": "Sr", "r²SCAN+rVV10": -2.78, "PBEsol": -2.83, "LDA": -2.41}, {"member": "Mg", "r²SCAN+rVV10": -2.37, "PBEsol": -2.35, "LDA": -2.23}, {"member": "Ca", "r²SCAN+rVV10": -2.54, "PBEsol": -2.52, "LDA": -2.29}, {"member": "Ba", "r²SCAN+rVV10": -3.12, "PBEsol": -3.34, "LDA": -2.44}], "agreement": {"margin": 0.015, "all methods": {"on_each_member's_sign": {"agree": 4, "disagree": 0}, "on_each_pair's_order": {"agree": 6, "disagree": 0}}, "PBEsol against r²SCAN+rVV10": {"on_each_member's_sign": {"agree": 4, "disagree": 0}, "on_each_pair's_order": {"agree": 6, "disagree": 0}, "mean_difference": -0.0575, "mean_absolute_difference_as_percent_of_the_mean_size": 2.9, "mean_absolute_difference_in_changes_between_members_as_percent_of_their_mean_size": 31.7}, "LDA against r²SCAN+rVV10": {"on_each_member's_sign": {"agree": 4, "disagree": 0}, "on_each_pair's_order": {"agree": 6, "disagree": 0}, "mean_difference": 0.36, "mean_absolute_difference_as_percent_of_the_mean_size": 13.3, "mean_absolute_difference_in_changes_between_members_as_percent_of_their_mean_size": 69.9}}}, {"quantity": "the polar phase's d33 with its plane clamped, in pm/V", "methods_and_checks": ["DFT, for one domain at 0 K, from structures that the learned potential PET-MAD proposed. Each functional has its own relaxations. Signs are for an axis along the polarisation, as counted from the fluorite structure. This quantity wasn't checked against measurements in HfO2 or ZrO2."], "members": [{"member": "Sr", "note": "Its own record lists a doubt. The polar phase's softest strain has a modulus of 36 GPa in r²SCAN+rVV10, 26 GPa in PBEsol and 55 GPa in LDA, so the constants d that involve it are uncertain.", "r²SCAN+rVV10": -9.91, "PBEsol": -12.01, "LDA": -7.56}, {"member": "Mg", "r²SCAN+rVV10": -7.38, "PBEsol": -7.87, "LDA": -6.66}, {"member": "Ca", "note": "Its own record lists a doubt. The polar phase's softest strain has a modulus of 40 GPa in r²SCAN+rVV10, 33 GPa in PBEsol and 58 GPa in LDA, so the constants d that involve it are uncertain.", "r²SCAN+rVV10": -8.37, "PBEsol": -9.06, "LDA": -6.92}, {"member": "Ba", "note": "Its own record lists a doubt. The polar phase's softest strain has a modulus of 35 GPa in r²SCAN+rVV10, 26 GPa in PBEsol and 55 GPa in LDA, so the constants d that involve it are uncertain.", "r²SCAN+rVV10": -11.18, "PBEsol": -14.29, "LDA": -7.66}], "agreement": {"margin": 0.05, "all methods": {"on_each_member's_sign": {"agree": 4, "disagree": 0}, "on_each_pair's_order": {"agree": 6, "disagree": 0}}, "PBEsol against r²SCAN+rVV10": {"on_each_member's_sign": {"agree": 4, "disagree": 0}, "on_each_pair's_order": {"agree": 6, "disagree": 0}, "mean_difference": -1.6, "mean_absolute_difference_as_percent_of_the_mean_size": 17.3, "mean_absolute_difference_in_changes_between_members_as_percent_of_their_mean_size": 71.6}, "LDA against r²SCAN+rVV10": {"on_each_member's_sign": {"agree": 4, "disagree": 0}, "on_each_pair's_order": {"agree": 6, "disagree": 0}, "mean_difference": 2.01, "mean_absolute_difference_as_percent_of_the_mean_size": 21.8, "mean_absolute_difference_in_changes_between_members_as_percent_of_their_mean_size": 71.9}}}, {"quantity": "the monoclinic phase's static permittivity normal to the film, with its long axis (when stress-free) in the film's plane and its twofold axis in the film's plane", "methods_and_checks": ["DFT, for one domain at 0 K, from structures that the learned potential PET-MAD proposed. Each functional has its own relaxations. Against measurements, the static permittivity of stress-free cells in r²SCAN+rVV10 had errors of −31 to +145% (8 values) in HfO2 and its alloys and −11 to +27% (6 values) in ZrO2 and its alloys."], "members": [{"member": "Sr", "r²SCAN+rVV10": 19.5, "r²SCAN": 19.9, "PBEsol": 20.6, "LDA": 19.7}, {"member": "Mg", "r²SCAN+rVV10": 19.1, "r²SCAN": 19.5, "PBEsol": 20.2, "LDA": 19.3}, {"member": "Ca", "r²SCAN+rVV10": 19.1, "r²SCAN": 19.6, "PBEsol": 20.2, "LDA": 19.3}, {"member": "Ba", "r²SCAN+rVV10": 19.5, "r²SCAN": 20.0, "PBEsol": 20.7, "LDA": 19.7}], "agreement": {"margin": 0.2, "all methods": {"on_each_member's_sign": {"agree": 4, "disagree": 0}, "on_each_pair's_order": {"agree": 4, "disagree": 0, "too_close_to_tell": 2}}, "r²SCAN against r²SCAN+rVV10": {"on_each_member's_sign": {"agree": 4, "disagree": 0}, "on_each_pair's_order": {"agree": 4, "disagree": 0, "too_close_to_tell": 2}, "mean_difference": 0.45, "mean_absolute_difference_as_percent_of_the_mean_size": 2.3, "mean_absolute_difference_in_changes_between_members_as_percent_of_their_mean_size": 25.0}, "PBEsol against r²SCAN+rVV10": {"on_each_member's_sign": {"agree": 4, "disagree": 0}, "on_each_pair's_order": {"agree": 4, "disagree": 0, "too_close_to_tell": 2}, "mean_difference": 1.12, "mean_absolute_difference_as_percent_of_the_mean_size": 5.8, "mean_absolute_difference_in_changes_between_members_as_percent_of_their_mean_size": 18.8}, "LDA against r²SCAN+rVV10": {"on_each_member's_sign": {"agree": 4, "disagree": 0}, "on_each_pair's_order": {"agree": 4, "disagree": 0, "too_close_to_tell": 2}, "mean_difference": 0.2, "mean_absolute_difference_as_percent_of_the_mean_size": 1.0, "mean_absolute_difference_in_changes_between_members_as_percent_of_their_mean_size": 0.0}}}]}